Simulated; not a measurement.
{"formula": "Sc2PtAuGe2", "space_group": "P3m1", "property": "electron–phonon coupling and superconductivity", "method": {"name": "Harmonic phonons and their coupling to the electrons by linear response in r²SCAN, without spin–orbit coupling, and then the isotropic Eliashberg equations, with an assumed μ* of 0.13, the conventional value (arXiv:cond-mat/9604124), which we take at the phonons' root mean square energy", "program": "dft", "known_error": "In our tests on 39 superconductors it gave 0.3 to 5.5 times the measured transition temperature, and typically 1.3 times, on 20 its λ was typically 1.5 times the value inferred from experiment, and a few metals that hardly superconduct, or don't, got transitions of up to 12 K."}, "notes": ["The mesh of phonons stands for a supercell 13 Å wide. The electrons' smearing of 0.4 eV, with which the phonons were calculated, can hide a weak charge-density wave. For the sums over the Fermi surface, the phonons and their coupling were interpolated onto a much denser mesh.", "With an eighth of the points on the mesh for the Fermi surface, λ comes out within 1%. The full mesh's density of states is within 3% of the converged one. The phonons' own mesh wasn't refined. At q = (0.5, 0, 0) and q = (0.5, 0, 0.5) in the reciprocal axes of the cell that is given, where a distortion would double the primitive cell, the phonons are merely interpolated, so an instability there could be missed.", "Spin–orbit coupling is left out, which may matter with Pt and Au.", "A transition temperature of zero means that none was found down to 0.1 K."], "values": {"electron_phonon_coupling_lambda": 0.29, "lambda_by_the_element_that_moves": {"Sc": 0.08, "Pt": 0.07, "Au": 0.07, "Ge": 0.08}, "three_lowest_branches_share_of_lambda_percent": 33, "most_strongly_coupled_share_of_the_zone_that_gives_half_of_lambda_percent": 40, "superconducting_temperature_K": 0.0, "superconducting_temperature_at_other_mu_star_K": {"0.10": 0, "0.16": 0}, "superconducting_temperature_anisotropic_K": 0.0, "sommerfeld_coefficient_with_phonon_enhancement_mJ_per_K2_per_mol_of_formula_units": 5.2, "states_of_both_spins_at_fermi_level_per_eV_per_atom": 0.28, "plasma_energy_eV": 3.8, "root_mean_square_fermi_speed_1e6_m_per_s": 0.59, "coupling_weighted_logarithmic_mean_phonon_energy_meV": 13, "coupling_weighted_root_mean_square_phonon_energy_meV": 18, "lambda_times_mean_square_phonon_energy_meV2": 92, "phonon_energy_below_which_half_of_lambda_lies_meV": 14, "highest_phonon_energy_meV": 33}, "structure": {"cell": {"a": 4.28, "c": 6.838}, "sites": [["Sc", "1a", 0, 0, 0], ["Sc", "1a", 0, 0, 0.4824], ["Pt", "1b", "1/3", "2/3", 0.189], ["Au", "1c", "2/3", "1/3", 0.6895], ["Ge", "1b", "1/3", "2/3", 0.7967], ["Ge", "1c", "2/3", "1/3", 0.2763]], "relaxed_in": "r²SCAN", "starting_structure": "a calculated one from the Open Quantum Materials Database"}, "ground_state": {"method": "r²SCAN", "program": "dft", "energy_above_hull_meV_per_atom": 2, "magnetic_order": "none"}, "run_times": {"this_property": ["r²SCAN single point, 2 runs (6 atoms): 8 s (108 k-points) and 23 s (972 k-points) on 4 vCPUs (Intel Xeon).", "r²SCAN relaxation (6 atoms, 450 k-points, 3 steps): 18 s on 4 vCPUs (Intel Xeon).", "r²SCAN DFPT electron–phonon coupling with its ground state, Boltzmann resistivity and Eliashberg equations (6 atoms, 486 k-points, 18-point q-mesh, 9,216-point fine k- and q-mesh): 8.8 min on 60 vCPUs (Intel Xeon).", "Together these used 8.9 vCPU-hours."]}}